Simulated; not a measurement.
{"what": "The least recoil energy that knocks Cl off a surface, as in sputtering and in the ion step of plasma atomic layer etching", "surface": "bare amorphous HfO₂, then modified (added HCl: 1 in the cell, or 0.8 per nm²)", "kick": "It's given to the Cl atom, along the outward normal.", "series": "Other records change the material, its ending, the modifier, its coverage, the kicked atoms or the angle.", "method": "Born–Oppenheimer molecular dynamics in plane-wave PAW DFT, with r²SCAN in VASP, a cutoff of 400 eV and no dipole correction. It has Γ alone, Gaussian smearing of 0.08 eV, whose free energy it follows, and the PAW files Cl, H, Hf_pv and O.", "search": "The kicked atoms are given one common velocity, and the rest start still, at 0 K. Velocity Verlet moves them on VASP's forces, with no thermostat and a time step that keeps each move under about 0.1 Å. As bonds stretch, the electrons are solved again from spin-polarised starts, and a lower state is taken. A trial near the threshold then goes back to about where that state became the lower. The energy that it still gains is added to the outward motion of the kicked atoms and their ligands. A trial ends once the leading atom has turned back, or has come clear, with whatever it carries, by 2.5 Å more than the covalent radii's sum and at least 4 Å, or by 0.8 Å less once it's over the whole slab and pulled by under 0.2 eV/Å. One that does neither in 1.6 ps or 700 steps, or that nears the slab's next image, counts as not leaving. One that is clear counts as leaving if it has energy to spare. That is its kinetic energy along the normal, less the binding that remains and the numerical drift of the total energy, of which a hot molecule, or one with atoms that weren't kicked, is charged only its rise's share. The binding comes from the slab and the fragment calculated apart, each neutral and as it stands. Kicks are tried until one that takes it off and one that doesn't lie within 6%. That assumes that a stronger kick never does less, which can fail where the atom runs into others or can take them with it. Where that seemed likely, a weaker kick was tried too.", "limits": "This is one site and one direction, and counts only the first flight. What leaves is taken to be neutral, and the electrons stay in their lowest state that was found. Their total spin is free to change, which a real flight may be too quick for, and would then cost more. There are no vibrations, which would spread the threshold, and no spin–orbit coupling, which would lower it for a heavy open-shell atom. It isn't the ion energy at which sputtering begins, since an ion passes on only part of its energy, and that has to be turned outwards.", "check_against_measurements": "Three thresholds in r²SCAN were checked against electron-beam damage. A threshold's largest part is the energy to free an atom, which was checked by 24 elements' cohesive energies, without zero-point or spin–orbit terms. In r²SCAN those are a mean of 0.36 eV (6%) off, and the differences between elements 0.51 eV (25%), of which 94% have the right sign. The three thresholds meet the marks that were set beforehand, and those differences miss theirs, of 20%. Neither check has a surface of this sort, so it's unchecked.", "slab": "Hf₂₈ClH₇O₅₉, over 119 Å². The slab was cut from a glass that the learned potential PET-MAD-S 1.6 quenched from the melt, and that r²SCAN+rVV10 relaxed to zero stress. Its lower part is held, and carries three split water molecules. That potential placed the water, and annealed the slab, and r²SCAN+rVV10 then chose among several forms. Of the surface before its modification: This is one patch of 1.2 nm² of one glass, whose sites differ from each other and from other patches'. The modified layer is the lowest, in r²SCAN+rVV10 in our DFT code, of those that learned potentials proposed after 4,977 trial structures. A plasma leaves a layer that is less ordered, and often thicker. Its lattice is r²SCAN+rVV10's, from our DFT code. Its free atoms were relaxed in r²SCAN in VASP, to a largest force of 0.04 eV/Å.", "threshold_in_r²SCAN": {"eV": 6.07, "between_eV": [5.815, 6.135], "found": "where the spare energy vanishes, by interpolation", "the_Cl_leaves_just_above_it_as": "Cl", "ratio_to_the_frozen_removal_energy": 1.1}, "doubts": ["Some of these results are doubtful; see the notes after them."], "the_kicked_atoms": {"about": "In r²SCAN, before the kick. Bonds are judged by distance, up to 1.25 times the covalent radii's sum, but none is counted between a compound's cations, and only one for an H on a non-metal. Bader's charges scatter by about 0.1 e between like atoms.", "kicked_mass_Da": 35.5, "depth_of_the_Cl_under_the_highest_atom_Å": 0.0, "bonds_to_the_rest_Å": {"Cl–Hf": [2.38]}, "Bader_charges_e": {"the_kicked_Cl": -0.67, "mean_of_the_atoms_that_hold_it": {"Hf": 2.59}}, "the_slab's_gap_on_these_k_points_eV": 4.41}, "frozen_removal_energy": {"about": "The energy to take the kicked atoms far away with every atom frozen, theirs and the slab's, as single points on the r²SCAN structure. The slab and the free atoms are each neutral, and each the lowest that a few starting spins led to. The other methods start from r²SCAN's electronic states, and only rVV10 has long-range dispersion. Nothing relaxes, so it's more than a desorption energy.", "eV": {"r²SCAN": 5.5, "r²SCAN+rVV10": 5.59, "PBEsol": 5.64, "RPBE": 5.15, "HSE06": 5.42}, "the_methods": "agree that it costs energy", "spread_eV": 0.49, "spread_%_of_r²SCAN's": 8.9, "moments_in_r²SCAN_μB": {"free Cl": 1, "the slab that is left": 1.0}}, "trials_in_r²SCAN": [{"kick_eV": 5.815, "outcome": "Cl comes clear, but would fall back", "after_fs": 76, "steps_calculated": 51, "highest_rise_Å": 3.08, "kinetic_energy_along_the_normal_eV": 1.61, "binding_that_remains_eV": 1.79, "spare_eV": -0.25, "drift_of_the_total_energy_%_of_the_kick": 1.3}, {"kick_eV": 6.135, "outcome": "Cl leaves", "after_fs": 72, "steps_calculated": 48, "highest_rise_Å": 3.06, "kinetic_energy_along_the_normal_eV": 1.94, "binding_that_remains_eV": 1.79, "spare_eV": 0.07, "drift_of_the_total_energy_%_of_the_kick": 1.2}, {"kick_eV": 6.472, "outcome": "Cl leaves", "after_fs": 69, "steps_calculated": 46, "highest_rise_Å": 3.09, "kinetic_energy_along_the_normal_eV": 2.27, "binding_that_remains_eV": 1.78, "spare_eV": 0.41, "drift_of_the_total_energy_%_of_the_kick": 1.3}, {"kick_eV": 7.993, "outcome": "Cl leaves", "after_fs": 58, "steps_calculated": 39, "highest_rise_Å": 3.1, "kinetic_energy_along_the_normal_eV": 3.8, "binding_that_remains_eV": 1.75, "spare_eV": 1.96, "gained_by_changes_of_spin_state_eV": 0.01, "drift_of_the_total_energy_%_of_the_kick": 1.1}], "the_slowest_flight_that_left": {"about": "In r²SCAN, after the kick of 6.135 eV. The rise, the kinetic energy and the pull are along the normal, for the centre of mass of the kicked atoms with any ligands that hung on them, less any that have broken away. Their moment is that within the PAW spheres, which hold only part of it.", "columns": ["fs", "rise_Å", "kinetic_energy_eV", "the_cell's_potential_energy_eV", "pull_back_eV_per_Å", "moment_μB"], "rows": [[10.3, 0.58, 5.23, 0.9, 2.22, 0.0], [19.3, 1.03, 4.26, 1.82, 1.96, 0.0], [29.8, 1.51, 3.43, 2.62, 1.49, 0.0], [41.8, 2.0, 2.79, 3.24, 1.11, 0.0], [55.3, 2.51, 2.31, 3.7, 0.81, 0.0], [70.3, 3.02, 1.96, 4.01, 0.55, 0.0]], "hardest_pull_eV_per_Å": 2.22, "at_a_rise_of_Å": 0.58, "as_Cl_comes_clear": {"angle_from_the_normal_deg": 8, "kinetic_energy_of_its_sideways_motion_eV": 0.04, "kinetic_energy_of_the_slab_eV": 0.2, "largest_move_of_an_atom_of_the_slab_Å": 0.39}}, "least_energy_of_a_particle_that_could_give_the_kick": {"about": "By the kinematics of one elastic head-on collision, from the r²SCAN threshold. They hold only for one direct hit from behind the atom, as by an electron that has crossed a thin foil, and aren't thresholds for a plasma's ions.", "an_ion_eV": {"He": 16.6, "Ne": 6.56, "Ar": 6.09, "Kr": 7.26, "Xe": 9.06}, "an_electron_keV": 90.1}, "tests_of_the_method": {"The frozen removal energy in r²SCAN on a shifted 2×2 mesh": {"eV": 5.5, "difference_eV": 0.01, "difference_%": 0.1}}, "structure": {"about": "In Å, with atoms counted from 0.", "cell": [[11.045, 0.0, 0.0], [-0.301, 10.819, 0.0], [0.0, 0.0, 25.7]], "symbols": ["O", "O", "O", "Hf", "Hf", "O", "O", "O", "Hf", "O", "Hf", "Hf", "O", "O", "O", "O", "O", "Hf", "O", "Hf", "Hf", "O", "O", "O", "O", "O", "O", "Hf", "O", "O", "Hf", "O", "Hf", "Hf", "O", "Hf", "O", "O", "O", "Hf", "O", "H", "H", "O", "H", "H", "O", "H", "H", "O", "Hf", "O", "O", "O", "O", "O", "Hf", "Hf", "O", "O", "Hf", "O", "O", "Hf", "O", "O", "O", "O", "Hf", "O", "Hf", "O", "Hf", "O", "O", "O", "O", "Hf", "O", "Hf", "O", "Hf", "Hf", "O", "O", "O", "O", "Hf", "O", "O", "O", "O", "Hf", "Cl", "H"], "positions": [[4.261, 1.958, 4.916], [9.528, 8.735, 4.066], [10.165, 4.413, 4.75], [1.026, 4.792, 4.981], [-0.088, 9.996, 4.558], [4.146, 7.474, 2.655], [6.901, 8.256, 4.61], [1.971, 3.436, 3.627], [3.057, 7.979, 4.209], [5.046, 4.194, 6.951], [2.333, 1.742, 4.914], [5.618, 2.347, 6.356], [9.872, 0.572, 5.287], [7.57, 2.533, 5.751], [1.544, 9.102, 3.87], [0.983, 5.385, 6.872], [2.018, 6.307, 4.3], [8.725, 8.243, 5.782], [9.403, 6.454, 6.39], [8.717, 4.309, 6.109], [5.617, 9.168, 6.042], [10.53, 9.066, 6.431], [4.279, 2.08, 8.061], [5.564, 0.263, 6.567], [1.72, 0.124, 5.932], [3.958, 7.954, 6.117], [6.887, 7.56, 6.973], [8.797, 1.012, 6.78], [7.66, 9.826, 6.836], [9.74, 2.813, 7.216], [-0.152, 6.857, 7.828], [7.726, 4.499, 7.956], [0.732, 10.249, 7.7], [0.517, 3.438, 7.92], [1.548, 3.061, 6.13], [6.206, 5.764, 7.69], [1.466, 8.172, 7.661], [6.846, 1.814, 8.203], [5.192, 9.052, 8.168], [3.387, 7.977, 8.179], [6.962, 5.309, 5.578], [6.879, 6.044, 4.958], [6.892, 8.544, 3.691], [1.034, 0.885, 3.479], [0.503, 1.544, 3.021], [2.618, 3.776, 3.006], [4.565, 9.685, 4.312], [4.377, 10.627, 4.22], [3.936, 6.808, 2.0], [4.176, 6.144, 8.314], [4.015, 3.96, 8.747], [9.423, 8.085, 8.835], [9.936, 0.193, 8.284], [10.331, 5.058, 8.616], [5.77, 4.433, 9.62], [2.809, 10.182, 8.552], [5.141, 0.29, 8.636], [7.39, 8.714, 8.742], [0.978, 1.489, 8.367], [3.828, 2.86, 10.572], [7.466, 3.133, 9.618], [-0.059, 3.128, 10.176], [0.485, 6.843, 9.952], [5.068, 4.27, 11.742], [6.789, 6.888, 9.404], [0.471, 9.936, 9.718], [4.448, 0.23, 10.52], [6.676, 10.434, 9.571], [10.748, 1.049, 10.014], [8.409, 4.717, 10.682], [10.398, 5.156, 10.601], [8.742, 1.655, 10.39], [2.285, 10.084, 10.752], [2.045, 4.061, 9.128], [6.313, 2.571, 11.2], [7.931, 8.66, 10.938], [3.049, 8.121, 10.25], [10.284, 8.554, 10.792], [6.266, 5.756, 12.325], [7.591, 6.537, 11.19], [4.485, 2.942, 13.089], [7.675, 10.759, 11.248], [5.002, 1.254, 12.166], [1.545, 1.253, 11.105], [9.694, 10.445, 11.406], [6.647, 0.262, 12.623], [0.962, 4.938, 11.808], [1.934, 3.276, 10.996], [9.585, 6.787, 11.649], [3.423, 5.271, 11.161], [3.145, 10.64, 12.663], [1.028, 8.645, 11.804], [2.096, 6.792, 11.468], [2.942, 7.098, 13.676], [2.726, 10.364, 13.487]], "held_atoms": [0, 1, 2, 3, 4, 5, 6, 7, 8, 9, 10, 11, 12, 13, 14, 15, 16, 17, 18, 19, 20, 21, 22, 23, 24, 25, 26, 27, 28, 29, 30, 31, 32, 33, 34, 35, 36, 37, 38, 39, 40, 41, 42, 43, 44, 45, 46, 47, 48], "kicked_atoms": [93], "direction_of_the_kick": [0, 0, 1], "moves_of_over_0.2_Å_by_the_end_of_the_trial_at_6.135_eV": {"O 89": [0.05, 0.19, 0.34], "Cl 93": [-0.23, -0.05, 3.06]}}, "notes_on_the_results": {"doubts": ["At 6.135 eV, Cl came clear with no moment, though it has an odd number of electrons when neutral. So it's probably an ion there, and the binding that remains, 1.79 eV (29% of the kick), includes the cost of making it neutral. As an ion, it may leave after a weaker kick."]}, "run_times": ["r²SCAN relaxation in VASP (95 atoms): 892 s on 16 vCPUs (AMD EPYC).", "single point in VASP (r²SCAN), 8 runs (94 to 95 atoms): 153 to 967 s each on 16 vCPUs (AMD EPYC, Intel Xeon).", "single points of a free atom or molecule in VASP, in several spin states (r²SCAN) (1 atoms): 31 s on 16 vCPUs (AMD EPYC).", "a leg of a r²SCAN trajectory in VASP, 6 runs (95 atoms): 2,244 to 4,644 s each on 16 vCPUs (AMD EPYC, Intel Xeon).", "single points in VASP (r²SCAN, r²SCAN+rVV10, PBEsol, RPBE), 2 runs (94 to 95 atoms): 336 to 664 s each on 16 vCPUs (AMD EPYC).", "single points of a free atom or molecule in VASP, in several spin states (r²SCAN, r²SCAN+rVV10, PBEsol, RPBE) (1 atoms): 41 s on 16 vCPUs (AMD EPYC).", "r²SCAN single point in VASP, with Bader's charges by critic2 (95 atoms): 212 s on 16 vCPUs (AMD EPYC).", "single points in VASP (r²SCAN, HSE06), 2 runs (94 to 95 atoms): 690 to 2,277 s each on 16 vCPUs (AMD EPYC).", "single points of a free atom or molecule in VASP, in several spin states (r²SCAN, HSE06) (1 atoms): 42 s on 16 vCPUs (Intel Xeon)."]}